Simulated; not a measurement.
{"formula": "V3Mo2Cr2", "space_group": "C2/m", "property": "altermagnetism and spin splitting", "method": {"name": "r²SCAN", "program": "dft", "known_error": "Its classing of a given order agreed with a second analysis for all 137 antiferromagnets in our tests, so it is as sure as the calculated order and structure."}, "notes": ["The remaining notes are on the crystal's structure and ground state.", "r²SCAN puts the magnetic metals Cr, Fe and Co too low in energy beside many of their compounds, so one that has been made can seem unstable, most of all where that element is among its competing phases.", "A non-collinear magnetic order, of which none was calculated, may be lower.", "r²SCAN can give a metal moments that are too large, or that the real one lacks, and can choose the wrong order."], "structure": {"cell": {"a": 17.369, "b": 4.239, "c": 2.624, "beta": 94.93}, "sites": [["V", "2a", 0, 0, 0], ["V", "4i", 0.138, 0, 0.4232], ["Mo", "4i", 0.2877, 0, 0.8638], ["Cr", "4i", 0.4318, 0, 0.29]], "relaxed_in": "r²SCAN", "starting_structure": "a calculated one from the Alexandria database"}, "values": {"is_altermagnet": false, "largest_spin_moment_within_a_sphere_μB": 1.91}, "ground_state": {"method": "r²SCAN", "program": "dft", "energy_above_hull_meV_per_atom": 87, "magnetic_order": "antiferromagnetic"}, "notes_on_the_results": {"notes": ["In the calculated order, spins are opposed in all of the Cr–Cr pairs at 2.52 Å and in all of the V1–V2 pairs at 2.55 Å. An element's sites are numbered as they come in the structure. The real crystal's pattern can be another.", "It isn't an altermagnet, since a translation takes one spin's atoms to the other's, which makes the two spins' bands the same at every k-point. None of the orders that were searched is one."]}}